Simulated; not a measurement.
{"formula": "TaNbO4", "space_group": "C2/m", "property": "electric field gradients and quadrupole couplings", "method": {"name": "r²SCAN", "program": "our DFT code", "known_error": "In our tests on 74 crystals, 83 quadrupole couplings of various elements lay typically 10% from the measured ones, and within 25% four times in five, though small ones can be far off."}, "notes": ["The gradients are for atoms at rest. Vzz is the tensor's principal value of largest size. A coupling is the size of eQVzz/h, for the isotope's tabulated quadrupole moment Q (Stone, IAEA, INDC(NDS)-0833, 2021). A site's number counts its element's sites in the structure's order.", "Spin–orbit coupling is left out, which can move the gradients at and beside Ta. In our tests it moved some heavy elements' by next to nothing, and Bi's in Bi₂Se₃ by over half."], "caution": "Some of these results are doubtful; see the notes after them.", "values": {"sites": {"Ta": {"Vzz_1e21_V_per_m2": -22.1, "asymmetry": 0.31, "isotope": "181Ta", "quadrupole_coupling_size_MHz": 1694, "highest_NQR_line_MHz": 359}, "Nb": {"Vzz_1e21_V_per_m2": -8.75, "asymmetry": 0.82, "Vzz_axis": "at 82° to its shortest bond (to O)", "isotope": "93Nb", "quadrupole_coupling_size_MHz": 67.7, "highest_NQR_line_MHz": 10.6}, "O1": {"Vzz_1e21_V_per_m2": 1.79, "asymmetry": 0.73, "isotope": "17O", "quadrupole_coupling_size_MHz": 1.11, "highest_NQR_line_MHz": 0.307}, "O2": {"Vzz_1e21_V_per_m2": -1.37, "asymmetry": 0.29, "isotope": "17O", "quadrupole_coupling_size_MHz": 0.847, "highest_NQR_line_MHz": 0.25}, "O3": {"Vzz_1e21_V_per_m2": 3.02, "asymmetry": 0.21, "isotope": "17O", "quadrupole_coupling_size_MHz": 1.87, "highest_NQR_line_MHz": 0.556}, "O4": {"Vzz_1e21_V_per_m2": -3.83, "asymmetry": 0.37, "isotope": "17O", "quadrupole_coupling_size_MHz": 2.37, "highest_NQR_line_MHz": 0.693}}}, "structure": {"cell": {"a": 13.19, "b": 3.872, "c": 6.874, "beta": 112.17}, "sites": [["Ta", "4i", 0.1939, 0, 0.267], ["Nb", "4i", 0.088, 0, 0.6561], ["O", "4i", 0.0657, 0, 0.3334], ["O", "4i", 0.1378, 0, 0.9872], ["O", "4i", 0.2678, 0, 0.6558], ["O", "4i", 0.359, 0, 0.3294]], "relaxed_in": "r²SCAN", "starting_structure": "a calculated one from the Open Quantum Materials Database"}, "ground_state": {"method": "r²SCAN", "program": "our DFT code", "energy_above_hull_meV_per_atom": 58, "magnetic_order": "none"}, "notes_on_the_results": {"notes": ["By Löwdin's projections, Nb's d orbitals hold 3.50 electrons, and dxy + dx²−y² − (dxz + dyz)/2 − dz² is −0.61, with z along the axis of Vzz. These counts move charge from anions to cations, so they compare only between sites with like neighbours, and to about 0.03 electron. A positive imbalance makes Vzz more positive, but uneven p orbitals, which aren't counted, often outweigh it.", "Where the asymmetry is near 1, Vzz's sign and axis say little.", "The remaining notes are on the crystal's structure and ground state.", "Only estimates put some other structures of this formula higher, so one may still be lower. They rest partly on stored DFT results in our DFT code's r²SCAN+rVV10 and VASP's r²SCAN, shifted by a fit to the scale of our DFT code's r²SCAN, and partly on a structure that a learned potential relaxed, and DFT didn't.", "In r²SCAN, a gap as narrow as this crystal's is often half the real one, or less."]}, "run_times": {"this_property": ["Our DFT code, r²SCAN single point with electric field gradients (12 atoms, 270 k-points): 15 s on 4 vCPUs (AMD EPYC).", "Our DFT code, r²SCAN single point (12 atoms, 270 k-points): 25 s on 4 vCPUs (AMD EPYC).", "Together these used 2.7 vCPU-minutes."]}}